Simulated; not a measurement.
{"subject": "Segregation of O as an interstitial to the coincidence interface of Al-terminated θ-CuAl2(001) with Ti(0001)", "series": ["Guests as interstitials at the coincidence interface of Al-terminated θ-CuAl2(001) with Ti(0001), in which the guest changes", "O as an interstitial at the interfaces of CuAl2 (θ phase), in which the other material or the faces that meet changes"], "method": "Plane-wave PAW r²SCAN, at a cutoff of 540 eV, with no spin–orbit coupling, zero-point energy or entropy. The periodic cell has 150 sites and one guest for every 1.08 nm² of the interface, 8.5 Å from its images. Its size is fixed, and its second interface, whose atoms are held, is 12.4 Å away across the CuAl2. The learned potential PET-MAD proposed forms at the interface from 78 starts. r²SCAN relaxed 7 of those forms, mostly the likeliest to be lowest. The perfect crystal, in a cell of 96 sites, was searched likewise. Throughout, the perfect crystal included, the guest is an added atom. It may prefer another sort of site, which isn't compared here. A guest beside a vacancy wasn't tried, and a large one may lie lower there. Nor was it tried on the sites of the Ti or inside that, where it may lie lower. Relaxations ran to 0.015 eV/Å, looser than the program's default, on 4 k-points with a Gaussian smearing of 0.25 eV. Each energy is a single point on 26 k-points, at a smearing of 0.15 eV, with a search for lower electronic states, extrapolated to no smearing. In those the program solves a few k-points and interpolates to the rest, which isn't its default, and the search's trials take a coarser mesh. The other cells' meshes are about as dense. The other methods are such single points on r²SCAN's lowest structures, scaled to their own volume of CuAl2: PBEsol (510 eV, lengths × 1.0011) and RPBE (510 eV, lengths × 1.0199). Neighbours are an element's atoms up to 1.25 times as far as its nearest. A Bader charge is left out where the program warned that the basins are ill-defined. A segregation energy is a form's energy less that of the guest's lowest form in the perfect crystal, so a negative one means that the interface binds it. Whether the guest would dissolve or precipitate isn't tested.", "known_errors": "In our tests on 6 cases at interfaces, twice the area moved the lowest segregation energy by 0.04 eV on average (8% of the mean size, and at most 0.11 eV), and the change in the work of separation by 0.07 eV on average (8% of the mean size, and at most 0.18 eV). Harder searches on other potentials found a form over 0.05 eV lower, in the bulk or at the interface, in none of 20 random cases, and on the faces in 4 of 20. None of those tests had a compound wire or SiO2. An added guest in a conducting compound has many forms. ", "lab_check": "Too few measurements could be compared to pass or fail our segregation energies at interfaces. Against the only one, a loosely measured enthalpy at Al's interface with Al₂O₃, r²SCAN bound the guest too weakly, by 57% of the measured size.", "clean_interface": {"method": "r²SCAN", "surface_cells_of_wire_and_partner": [3, 15], "angle_between_their_shortest_lattice_vectors_deg": 15.0, "wire_strain_percent": 0, "partner_principal_strains_percent": [0.1, -3.6], "wire_thickness_A": 12.4, "partner_thickness_A": 9.3, "wire_atoms_in_a_full_layer": 18, "wire_atoms_added_at_the_interface": 0, "wires_outer_layers": [{"atoms": 18, "spacing_from_the_partners_first_layer_A": 2.48}], "pairs_across_the_interface": {"Al-Ti": {"shortest_A": 2.63, "within_3.37_A": {"pairs_per_nm2": 43.5, "mean_A": 2.87}}, "Cu-Ti": {"shortest_A": 2.8, "within_3.5_A": {"pairs_per_nm2": 5.6, "mean_A": 2.9}}}, "work_of_separation_J_m2": 3.29, "parted_face": "The faces keep the interface's own arrangement or number of atoms, so they aren't both perfect.", "work_of_adhesion_against_a_perfect_face_J_m2": 3.26, "work_of_parting_one_layer_within_the_wire_J_m2": 2.17, "partner": "Every layer of it has distorted, by 0.51 to 0.76 Å.", "doubts": ["Some of these results are doubtful; see the notes after them."], "found_by": "learned potentials' searches over translations and the number of the wire's formula units, with the lowest forms relaxed in r²SCAN. The orientation and termination were chosen, and the interface was kept sharp.", "notes_on_the_results": {"doubts": ["It has an electronic state 0.10 eV a cell below the one in which it was relaxed."]}}, "doubts": ["Some of these results are doubtful; see the notes after them."], "in_the_perfect_crystal": [{"form": "interstitial", "r²SCAN": {"nearest_site_of_the_clean_cell_A": 1.81, "guest_to_neighbours_A": {"Al": [1.92, 1.92, 1.92, 1.92]}, "guest_Voronoi_volume_A3": 10.5, "largest_move_of_the_host_A": 0.2}}], "at_the_interface": [{"form": "interstitial, 1.2 Å from the plane, towards the Ti", "such_places_per_nm2": 0.93, "r²SCAN": {"nearest_site_of_the_clean_cell_A": 1.48, "guest_to_neighbours_A": {"Ti": [1.99, 2.0, 2.01, 2.07, 2.11]}, "guest_Voronoi_volume_A3": 10.2, "largest_move_of_the_host_A": 0.58, "segregation_energy_eV": -1.25}}, {"form": "interstitial, 1.1 Å from the plane, towards the Ti", "such_places_per_nm2": 0.93, "r²SCAN": {"nearest_site_of_the_clean_cell_A": 1.82, "guest_to_neighbours_A": {"Ti": [2.0, 2.04, 2.05, 2.06, 2.06], "Al": [2.58]}, "guest_Voronoi_volume_A3": 9.8, "largest_move_of_the_host_A": 0.29, "guest_Bader_charge_e": -1.47, "segregation_energy_eV": -1.15}}, {"form": "interstitial, 1.0 Å from the plane, towards the Ti", "such_places_per_nm2": 0.93, "r²SCAN": {"nearest_site_of_the_clean_cell_A": 1.76, "guest_to_neighbours_A": {"Ti": [2.01, 2.02, 2.03, 2.09, 2.11], "Al": [2.52]}, "guest_Voronoi_volume_A3": 9.8, "largest_move_of_the_host_A": 0.33, "segregation_energy_eV": -0.54}}, {"form": "interstitial, 1.1 Å from the plane, towards the Ti", "such_places_per_nm2": 0.93, "r²SCAN": {"nearest_site_of_the_clean_cell_A": 1.77, "guest_to_neighbours_A": {"Ti": [1.97, 2.05, 2.09, 2.16, 2.28], "Al": [2.13]}, "guest_Voronoi_volume_A3": 9.8, "largest_move_of_the_host_A": 0.26, "segregation_energy_eV": -0.53}}, {"form": "interstitial, 0.5 Å from the plane, towards the Ti", "such_places_per_nm2": 0.93, "r²SCAN": {"nearest_site_of_the_clean_cell_A": 1.66, "guest_to_neighbours_A": {"Al": [1.85], "Ti": [2.0, 2.01, 2.11, 2.22]}, "guest_Voronoi_volume_A3": 10.4, "largest_move_of_the_host_A": 0.21, "segregation_energy_eV": -0.49}}, {"form": "interstitial, 0.3 Å from the plane, towards the Ti", "such_places_per_nm2": 0.93, "r²SCAN": {"nearest_site_of_the_clean_cell_A": 1.64, "guest_to_neighbours_A": {"Ti": [1.9, 1.91, 2.05], "Al": [1.98]}, "guest_Voronoi_volume_A3": 11.0, "largest_move_of_the_host_A": 0.27, "segregation_energy_eV": -0.23}}], "lowest_form": {"segregation_energy_eV": {"r²SCAN": -1.25, "PBEsol": -1.37, "RPBE": -1.21}, "agreement": "The methods agree on the sign. In r²SCAN, PBEsol and RPBE the interface binds the guest. They span 0.16 eV, or 12% of the largest."}, "cohesion": {"method": "The cell is parted between its two materials by 13 Å of vacuum, with a dipole correction, and relaxed. The change in the work of separation is the guest's energy on the faces less that in its lowest form at the interface (Rice and Wang's measure), so a positive one strengthens it and a negative one embrittles it. This is ideal brittle parting, with no plasticity, and it matters only as far as the guest gathers there. r²SCAN relaxed 7 of the potential's forms on the faces. The two materials stay joined at the cell's second interface.", "lab_check": "This sort missed its lab check, of the sign of a guest's effect on adhesion. With the guest in the lowest form that counted on either face, r²SCAN (in some cases r²SCAN+rVV10) had the right sign in 12 of 13 cases where it lowers a measured adhesion, and in 6 of 11 where it raises one (3 of 11 before we found values on oxides' faces unsound, and stopped counting them). With the guest kept on the wire's face those were 9 of 13 and 9 of 11. Most of the measurements are loose, and a bare face can be far more reactive than a real one.", "doubts": ["Some of these results are doubtful; see the notes after them."], "with_the_guest_on_the_face_of_the_wire": {"form": "added, 0.9 Å beyond the outermost plane of the face of CuAl2", "r²SCAN": {"guest_to_neighbours_A": {"Al": [1.83, 1.83, 1.95]}, "largest_move_of_the_host_A": 0.54, "guest_Bader_charge_e": -1.81, "change_in_work_function_eV": 0.0}, "change_in_work_of_separation_eV_per_guest": {"PBEsol": 0.7, "RPBE": 0.28}, "at_this_coverage": {"r²SCAN": {"J_m2": 0.04, "percent_of_the_clean_work": 1.3}}}, "with_the_guest_on_the_face_of_the_other_material": {"form": "added, 0.8 Å beyond the outermost plane of the face of Ti", "r²SCAN": {"guest_to_neighbours_A": {"Ti": [1.9, 1.92, 1.95]}, "largest_move_of_the_host_A": 0.38, "change_in_work_function_eV": -0.18, "segregation_energy_eV": -2.33}, "change_in_work_of_separation_eV_per_guest": {"r²SCAN": -1.08, "PBEsol": -0.85, "RPBE": -1.17}, "at_this_coverage": {"r²SCAN": {"J_m2": -0.16, "percent_of_the_clean_work": -4.9}}, "agreement": "The methods agree on the sign. In r²SCAN, PBEsol and RPBE it lowers the work of separation of the interface. They span 0.32 eV, or 27% of the largest."}, "notes_on_the_results": {"doubts": ["In r²SCAN, PBEsol and RPBE, on the faces, the cell without the guest is magnetic, and the guest can change its moments.", "The clean CuAl2 parts more easily within itself, so this isn't where the joint would break, and its own atoms may also gain by staying on the other face.", "So its faces are metastable, and the value of a guest that disturbs them is unsure by up to about 0.3 eV."]}}, "structure": {"about": "The lowest form at the interface, relaxed in r²SCAN, in Å, from the guest outwards. The interface is normal to z.", "cell": [[6.001, 6.001, 0.0], [-12.001, 6.001, 0.0], [-1.724, -0.366, 21.631]], "atoms": "O 0.00 0.00 0.00; Ti -0.57 1.75 -0.77; Ti 0.16 0.32 1.97; Ti 0.34 -1.98 -0.05; Ti 1.99 0.54 -0.20; Ti -2.08 -0.35 0.04; Al -0.94 -1.51 -2.41; Al 2.22 -0.72 -2.49; Cu 0.19 0.46 -3.38; Ti 2.68 -0.89 2.06; Ti -1.97 -1.97 2.14; Al 1.66 2.17 -2.29; Ti -0.90 2.87 1.92; Al -2.40 1.01 -2.50; Ti 1.17 3.42 0.11; Ti -2.39 0.71 2.66; Ti 2.40 1.81 2.26; Ti -2.15 -3.11 -0.45; Ti 2.92 -2.53 -0.59; Ti -3.39 1.99 0.17; Ti 1.18 -2.99 2.44; Al 1.17 -3.27 -2.61; Al -3.72 -1.18 -1.98; Ti -0.25 -1.46 4.34; Ti 4.62 -0.49 0.23; Ti -1.98 4.23 -0.35; Ti -0.52 1.24 4.61; Al -0.25 4.16 -2.40; Ti -4.37 -0.76 1.96; Ti 1.93 0.03 4.56; Al 4.23 1.12 -2.40; Al -1.81 -0.50 -4.77; Cu -2.63 -2.75 -3.56; Al 1.23 -1.61 -4.82; Al -0.69 2.47 -4.57; Ti 0.95 3.36 3.96; Cu -2.60 3.45 -3.07; Al 2.39 1.28 -4.76; Ti 3.85 -3.34 2.09; Cu 3.36 -2.61 -3.52; Ti -3.31 3.97 2.10; Ti 5.03 1.53 1.92; Ti -2.93 -1.20 4.68; Ti -5.69 0.20 -0.50; Cu 0.28 0.48 -5.84; Al -4.81 2.54 -2.24; Al 5.24 -1.54 -2.25; Al -0.60 -3.57 -4.74; Ti -1.83 -3.61 4.46; Ti 2.99 -2.48 4.60; Ti 4.51 -0.26 4.08; Ti -5.51 1.65 2.09; Ti -1.67 3.70 4.65; Al -3.68 1.53 -4.72; Ti -3.85 2.16 4.36; Ti 3.48 -5.24 0.12; Ti 5.47 -3.19 -0.08; Cu -5.48 0.36 -3.33; Al 4.37 -0.57 -4.69; Ti 6.44 1.28 -0.55; Ti 0.69 -4.78 4.60; Ti 6.00 -1.76 2.44; Al 4.51 -4.47 -2.29; Ti 0.28 -0.15 6.78; Al -4.68 -1.67 -4.69; Cu -2.65 -2.58 -5.91; Ti 2.16 1.95 6.36; Ti -2.61 0.75 6.47; Ti -5.44 -0.03 4.51; Al 2.46 -4.66 -4.74; Ti 0.93 -2.87 6.53; Al -1.60 5.42 -4.51; Cu 6.39 0.45 -3.36; Cu -2.65 3.50 -5.76; Cu 3.34 -2.56 -5.91; Al -0.60 -1.59 -7.09; Ti 7.27 -1.32 -0.25; Al -1.74 1.47 -7.04; Ti -7.10 -0.48 2.20; Ti 3.36 -5.15 4.23; Al 2.38 -0.47 -7.08; Al 1.26 2.53 -7.06; Ti -0.83 2.64 7.21; Ti 7.51 0.41 2.01; Ti 3.00 -1.10 7.11; Ti -1.78 -2.32 7.27; Ti -4.20 4.80 4.60; Al -3.60 -0.49 -7.05; Al 5.44 -3.49 -4.69; Al 1.29 -3.52 -7.08; Cu -5.65 0.44 -5.79; Ti 4.83 0.97 6.59; Cu 0.30 0.49 -8.24; Al -0.64 4.42 -6.98; Ti -6.50 2.41 4.59; Ti -4.91 -1.58 6.58; Al 4.31 1.37 -7.09; Ti -3.56 3.36 6.84; Cu 6.35 0.43 -5.86; Ti 5.74 -1.61 6.33; Ti 3.91 -3.77 6.83; Cu -1.34 -0.01 8.67; Al 7.35 -1.58 -4.55; Al -4.71 2.55 -7.02; Al 8.55 -0.20 -2.37; Ti -5.31 1.12 7.20; Cu -2.65 -2.54 -8.26; Al 5.39 -1.59 -7.11; Al 0.72 -1.48 9.06; Cu 3.37 -2.55 -8.28; Cu -2.69 3.53 -8.24; Ti 1.74 -5.77 7.26; Al 4.32 -4.59 -7.06; Al 3.22 1.13 8.91; Al -3.67 -0.52 8.81; Al 0.41 1.37 9.50; Al 1.30 -1.51 -9.39; Al -1.73 -0.49 -9.44; Cu 2.23 -3.55 8.79; Al -0.68 2.52 -9.42; Al 2.34 1.44 -9.38; Al -2.87 1.97 9.21; Al -0.14 -4.06 9.05; Cu -5.66 0.48 -8.19; Ti -7.51 -0.50 6.62; Cu -4.21 -2.88 8.64; Al -0.61 -3.51 -9.40; Al -3.62 1.48 -9.30; Cu 5.22 -0.47 8.67; Al 4.29 -0.46 -9.44; Al 1.30 4.33 -9.35; Cu 6.38 0.43 -8.30; Al -2.03 -2.22 10.06; Cu -2.71 4.47 9.16; Cu 0.26 0.56 -10.63; Al 2.42 -4.57 -9.37; Al 3.68 -1.96 9.87; Al 8.38 -0.50 -7.02; Al -5.60 3.38 8.83; Al -1.59 5.46 -9.41; Al -6.19 -1.37 9.17; Cu -5.32 1.07 9.87; Cu 3.22 -2.48 -10.65; Cu -2.57 3.54 -10.71; Al 5.36 -3.59 -9.67; Cu 3.34 3.43 -10.65; Cu -5.49 0.26 -10.55; Al -7.90 0.88 9.06; Al 7.28 -1.60 -9.57; Al 7.35 -0.19 10.01; Cu 6.37 0.58 -10.72"}, "notes_on_the_results": {"doubts": ["In r²SCAN, at the interface, the cell without the guest is magnetic, which may be an artefact."]}, "run_times": ["relaxations with the learned potential PET-MAD, which propose the guest's sites, 3 runs (96 to 150 atoms): 210 to 803 s each on 16 vCPUs (AMD EPYC).", "r²SCAN relaxation, 12 runs (96 to 151 atoms): 90 to 1,007 s each on 8 vCPUs (AMD EPYC, Intel Xeon).", "r²SCAN single point, with a search for lower electronic states, in the DFT code, 2 runs (96 to 97 atoms): 303 to 489 s each on 8 vCPUs (AMD EPYC).", "PBEsol stresses of the perfect crystal, for its lattice, in the DFT code (6 atoms): 51 s on 16 vCPUs (AMD EPYC).", "PBEsol single point, with a search for lower electronic states, in the DFT code, 2 runs (96 to 97 atoms): 140 to 204 s each on 8 vCPUs (AMD EPYC).", "RPBE stresses of the perfect crystal, for its lattice, in the DFT code (6 atoms): 49 s on 16 vCPUs (AMD EPYC).", "RPBE single point, with a search for lower electronic states, in the DFT code, 2 runs (96 to 97 atoms): 136 to 281 s each on 8 vCPUs (AMD EPYC).", "r²SCAN single point, with a search for lower electronic states, in the DFT code, in which at least one calculation stopped for want of memory (150 atoms): 5,737 s on 16 vCPUs (AMD EPYC).", "r²SCAN single point, with a search for lower electronic states, in the DFT code, 13 runs (150 to 151 atoms): 60 to 619 s each on one H200.", "PBEsol single point, with a search for lower electronic states, in the DFT code, 6 runs (150 to 151 atoms): 20 to 127 s each on one H200.", "RPBE single point, with a search for lower electronic states, in the DFT code, 6 runs (150 to 151 atoms): 44 to 233 s each on one H200.", "r²SCAN relaxation, 13 runs (150 to 151 atoms): 37 to 105 s each on one H200."]}